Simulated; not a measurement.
{"formula": "SrPd3Ge2", "space_group": "Imma", "property": "Bader charges", "method": {"name": "r²SCAN, with Bader's analysis of the density", "program": "our DFT code", "known_error": "In our tests on over 100 crystals, our DFT code's and VASP's mean charges of an element differed by 0.01 e in the median, and by about 0.3 e at most, in perchlorates, where our DFT code's match a calculation with all the electrons."}, "notes": ["A Bader charge is not an oxidation state: in a salt it's usually smaller, and in an alloy it also counts how the atoms share the space.", "Our own script averages the atoms' charges, and gives any maximum of the density on a bond between two like atoms of a non-metal or metalloid to those atoms.", "Electrons between the atoms, as in an electride, count as an atom's unless the density has a maximum there."], "values": {"mean_charges_e": {"Sr": 1.41, "Pd": -0.52, "Ge": 0.08}, "mean_basin_volumes_Å3": {"Sr": 18.8, "Pd": 20.2, "Ge": 16.3}}, "structure": {"cell": {"a": 7.412, "b": 10.33, "c": 5.853}, "sites": [["Sr", "4e", 0, 0.25, 0.7136], ["Pd", "4c", 0.25, 0.25, 0.25], ["Pd", "8f", 0.2952, 0, 0], ["Ge", "8h", 0, 0.0815, 0.189]], "relaxed_in": "r²SCAN", "starting_structure": "a guess, made by putting other elements into another crystal's structure, and relaxing or resizing it with learned potentials"}, "ground_state": {"method": "r²SCAN", "program": "our DFT code", "energy_above_hull_meV_per_atom": 11, "magnetic_order": "none"}, "notes_on_the_results": {"notes": ["The remaining notes are on the crystal's structure and ground state.", "Another structure of this formula, one from Alexandria in space group C2/m, lies 6 meV per atom below the crystal."]}, "run_times": {"this_property": ["Our DFT code, r²SCAN single point with Bader charges (12 atoms, 540 k-points): 18 s on 16 vCPUs (AMD EPYC)."]}}